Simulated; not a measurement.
{"formula": "CaBi2O4", "space_group": "Fdd2", "property": "orbital make-up of the electronic states", "method": {"name": "r²SCAN, with Löwdin's projections of the states", "program": "our DFT code", "known_error": "In our tests on 61 crystals, our DFT code and VASP agreed within 0.05 eV on a centre and 1 point on a share nine times in ten, but another choice of orbitals often changes a share by 10 to 60% of itself, and typically moves a centre by 0.1 eV, or by 0.3 for an early metal's d and 0.7 for a metal's p."}, "notes": ["Our DFT code projects the states on free atoms' orbitals, made orthogonal by Löwdin's method, and our own script averages over energy, so counts and shares are approximate.", "A shell's centre is the mean energy of the middle 80% of its filled states, over all its element's atoms, and its marks are the means around their 10% and 90% points. Its count includes its share of the bonds, so a formally empty shell has one too.", "What a shell has below the lowest energy that is counted, as in the 2s bands of N, O and F, is left out, so its count can be short.", "Energies are from the valence-band top, and states are counted down to −12 eV, or −17 for Bi 6s. A shell may have gaps between its marks, so its centre is a mean and needn't be a level. Weight in a distant band can pull a mark far out, and the centre too.", "The shares of the highest filled and the lowest empty state are means over any states that are degenerate with them. Those within 0.3 eV can differ, since a flatter band nearby can outweigh that state.", "The rest of the states lies in shells that aren't named, such as most elements' outer s, or in no orbital, as between the atoms. Most metals' empty p shells aren't projected on, so their neighbours' counts and shares take in part of that weight.", "The empty d shell of Ca is projected on for the shares, and not for the counts.", "The d shell of Ca is wide enough to take in part of the neighbours' states, so its weight in the filled states can be too high.", "These states are calculated without spin–orbit coupling, which would split Bi 6p.", "The remaining notes are on the crystal's structure and ground state.", "The gap in r²SCAN is typically 20 to 30% too narrow, by our tests.", "With spin–orbit coupling a gap in r²SCAN is usually too narrow, so it needn't be nearer the real one than the gap without."], "structure": {"cell": {"a": 11.526, "b": 12.029, "c": 6.681}, "sites": [["Ca", "8a", 0, 0, 0], ["Bi", "16b", 0.0487, 0.2417, 0.7488], ["O", "16b", 0.1299, 0.1657, 0.4911], ["O", "16b", 0.1167, 0.4059, 0.2422]], "relaxed_in": "r²SCAN", "starting_structure": "a calculated one from the Alexandria database"}, "values": {"filled_shells": {"Bi 6s": {"electrons_per_atom": 1.7, "centre_eV": -9.18, "lower_mark_eV": -11.1, "upper_mark_eV": -1.5}, "Bi 6p": {"electrons_per_atom": 1.4, "centre_eV": -4.46, "lower_mark_eV": -5.6, "upper_mark_eV": -2.3}, "O 2p": {"electrons_per_atom": 5.1, "centre_eV": -3.27, "lower_mark_eV": -5.6, "upper_mark_eV": -1.8}}, "shares_within_0.3_eV_of_the_valence_band_top_percent": {"O 2p": 70, "Bi 6s": 23, "Bi 6p": 3, "Ca 3d": 1, "the rest": 2}, "shares_within_0.3_eV_of_the_conduction_band_bottom_percent": {"Bi 6p": 70, "O 2p": 13, "Ca 3d": 2, "Bi 6s": 1, "the rest": 14}, "shares_of_the_highest_filled_state_percent": {"O 2p": 72, "Bi 6s": 24, "Bi 6p": 1, "Ca 3d": 1, "the rest": 2}, "shares_of_the_lowest_empty_state_percent": {"Bi 6p": 79, "O 2p": 5, "Ca 3d": 1, "Bi 6s": 1, "the rest": 13}}, "ground_state": {"method": "r²SCAN", "program": "our DFT code", "energy_above_hull_meV_per_atom": 135, "magnetic_order": "none"}, "notes_on_the_results": {"notes": ["The remaining notes are on the crystal's structure and ground state.", "The crystal lies 135 meV per atom above another structure of this formula, one from the Materials Project in space group C2/c."]}, "run_times": {"this_property": ["Our DFT code, r²SCAN single point with density of states, 2 runs (14 atoms, 5×5×5 k-mesh, 11×11×11 k-mesh for the density of states): 26 to 64 s each on 16 vCPUs.", "Of these, the runs added for the analysis of the shells (methods run: r²SCAN) used 17 vCPU-minutes.", "Of these, the runs added for the analysis of the band edges (methods run: r²SCAN) used 6.9 vCPU-minutes.", "A calculation may also rest on runs that weren't added for it."]}}